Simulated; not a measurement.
{"formula": "BaBe2Si2O7", "space_group": "Pmn2_1", "property": "point defect", "of": {"defect": "Be on Si's site"}, "method": {"name": "r²SCAN supercell at one k-point, searched from several starting structures in PBEsol, corrected for its size, and set against HSE06's band edges", "program": "VASP 6.6.1, with our DFT code for the band edges and the permittivity, and pydefect 0.10.1 for the correction"}, "notes": ["Charges from +2 to −2 were calculated, in a supercell of 96 atoms whose images lie 9.8 Å apart. There, at one mean-value k-point, away from Γ, VASP relaxed 14 defect structures with PBEsol, and then, with r²SCAN, the best at each charge that the defect held. A relaxation stops, often at its first step in the second functional, once it is predicted to gain under 4 meV more in the first or 8 meV in the second, and that gain is counted. One that runs out of steps may have up to 50 meV left. The size correction (after Kumagai and Oba) uses a static permittivity of 8.7 to 9.5 by axis.", "This Be has no valence electron left to give once the defect's charge is −2, so at 0 the further holes are on the host's atoms. Only the nearest neighbours are listed, so longer bonds may be left out. HSE06 often makes so wide a gap too narrow, by a few tenths of an eV or, in the widest, by over 2 eV, so levels may lie further from one edge or both than is given, and one just inside the true gap may be missed. The edges' error also passes into the formation energies of charged states, and of those with a shallow or localised carrier.", "The remaining notes are on the crystal's structure and ground state.", "The gap in r²SCAN is typically 20 to 30% too narrow, by our tests."], "caution": "Some of these results are doubtful; see the notes after them.", "structure": {"cell": {"a": 11.648, "b": 4.918, "c": 4.675}, "sites": [["Ba", "2a", 0, 0.2027, 0], ["Be", "4b", 0.2491, 0.8308, 0.007], ["Si", "4b", 0.1285, 0.675, 0.5209], ["O", "2a", 0, 0.7751, 0.4093], ["O", "4b", 0.133, 0.7302, 0.8603], ["O", "4b", 0.1394, 0.3553, 0.4522], ["O", "4b", 0.2231, 0.8663, 0.3579]], "relaxed_in": "r²SCAN", "starting_structure": "a measured one from the Crystallography Open Database"}, "values": {"host_band_gap_eV": 7.64, "stable_charges": [0, -1, -2], "further_charges_may_be_stable": true, "transition_levels": [{"charges": "0/-1", "above_valence_band_eV": 2.19, "below_conduction_band_eV": 5.45}, {"charges": "-1/-2", "above_valence_band_eV": 2.93, "below_conduction_band_eV": 4.71}], "formation_energy_with_fermi_level_at_valence_band_top_eV": {"0": 3.0, "-1": 5.19, "-2": 8.12}, "formation_energy_with_fermi_level_in_mid_gap_eV": 0.48, "growth_for_these_energies": {"favours_the_defect": "most", "chemical_potentials_from_elements_at_0_K_eV": {"Be": -4.86, "Si": -7.39}, "in_equilibrium_with": ["O₂ gas at 1000 K and 1 bar", "solid BaBeSiO₄ from our own calculations", "solid BeO from the Materials Project"]}, "opposite_growth": {"chemical_potentials_from_elements_at_0_K_eV": {"Be": -1.71, "Si": 0.0}, "in_equilibrium_with": ["elemental Si", "solid BaSi₂O₅ from the Materials Project", "solid SiO₂ from the Materials Project"], "adds_to_formation_energy_eV": 4.25}, "unpaired_electrons": {"0": 0, "-1": 1, "-2": 0}, "capture_of_a_carrier": {"charge_before": -1, "captures": "electron", "zero_phonon_line_eV": 4.71, "relaxation_energy_eV": 1.59, "mean_phonon_energy_meV": 81, "huang_rhys_factor": 19.7, "classical_barrier_to_nonradiative_capture_eV": 1.53, "emission_peak_if_radiative_eV": 3.12, "emission_width_at_300_K_eV": 0.88}}, "ground_state": {"method": "r²SCAN", "program": "our DFT code", "energy_above_hull_meV_per_atom": 0, "magnetic_order": "none"}, "notes_on_the_results": {"notes": ["Aligned by the mean electrostatic potential, HSE06's valence-band top lies 0.85 eV below r²SCAN's, and its conduction-band bottom 0.18 eV above r²SCAN's, whose gap is 6.60 eV with the supercell's settings. Unless it is said below, a deep level stays put while those edges move, so its depth changes by that edge's shift.", "At a charge of −2, it has 4 O at 1.62 to 1.72 Å, where Si had 4 O at 1.61 to 1.66 Å. At a charge of −1, with one unpaired electron and 90% of the atoms' spin on two O, it has 4 O at 1.60 to 1.64 Å, where Si had 4 O at 1.61 to 1.66 Å. At a charge of 0, it has 4 O at 1.52 to 1.73 Å, where Si had 4 O at 1.61 to 1.66 Å, and lies 0.3 Å off the site, and two O have formed a bond of 1.53 Å. At a charge of +1, with one unpaired electron and 48% of the atoms' spin on two O, it has 4 O at 1.51 to 1.74 Å, where Si had 4 O at 1.61 to 1.66 Å, and lies 0.4 Å off the site, and 2 O atoms have moved 0.6 to 0.7 Å off their sites, and two O have formed a bond of 1.48 Å.", "At a charge of −1 the defect can capture an electron from the conduction-band bottom, which frees 4.71 eV. The atoms then move, by 3.3 amu^½ Å in mass-weighted distance, and give 1.59 eV to phonons, so the emission peaks at 3.12 eV. Of that relaxation, 0.43 eV is the correction for the cell's size, mostly for the ions' polarisation beyond it. The motion and its forces are only those within the cell. By the forces that set off that motion, the phonons' mean energy is 81 meV, and so the Huang–Rhys factor is 20. That makes the band 0.84 eV wide at half its height in the cold, and 0.88 eV at 300 K. The two states' parabolas cross 1.5 eV up, which is the classical barrier to capture without light. Any error in HSE06's gap passes into these energies. Stiff modes rule the phonons' mean energy, so the Huang–Rhys factor is a lower bound. The electron is taken from its band's edge, though by this method it first traps itself in this crystal, by 0.62 eV, which would lower the zero-phonon line by as much. In our tests in GaN, this method's emission peaks were 0.15 to 0.9 eV too low.", "At a charge of +1, but for the move of the valence-band top to HSE06's, holes are bound hardly more deeply than in the perfect crystal, if at all, and may lie on the host. So that charge isn't counted. Whether a charge more positive than 0 is stable isn't known, since that turns on an energy that this method can't give.", "These numbers aren't settled, and are only for information. With the Fermi level at the valence-band top, the formation energy came out at 3.48 eV at a charge of +2 and 2.11 eV at +1. Counted from the valence-band top, the runs put the level (+1/0) at 0.89 eV.", "O₂ is taken as no richer than at 1000 K and 1 bar, and all else is at 0 K. With the Fermi level less than 3.58 eV below the conduction-band bottom its energy is below zero, so it would form until it had pushed the Fermi level back."], "on_the_method": {"known_error": "This sort of defect wasn't checked systematically, but donors' levels deeper than 0.1 eV were 0.4 eV from measured ones on average, and anion vacancies' 0.6 eV; formation energies were 0.5 eV off for Schottky and Frenkel pairs, nearly all in halides, and a like calculation of neutral oxygen vacancies was 0.8 eV off."}}, "run_times": {"this_property": ["Our DFT code, r²SCAN single point (24 atoms, 32 k-points): 13 s on 4 vCPUs (AMD EPYC).", "Our DFT code, HSE06 single point with band energies (24 atoms, 18 k-points, bands at 2 k-points): 61 s on 16 vCPUs (AMD EPYC).", "Our DFT code, r²SCAN single point with band energies (24 atoms, 72 k-points, bands at 4 k-points): 24 s on 4 vCPUs (AMD EPYC).", "Our DFT code, r²SCAN DFPT Γ-point phonons, permittivity and Born charges with their ground state (24 atoms, 32 k-points, further k-points of its own for the field's response): 42 s on 16 vCPUs (AMD EPYC).", "pydefect, finite-size charge corrections, 17 runs: 2 to 4 s each on 4 vCPUs, summing to 40 s.", "Its runs, timed or not, include those on the perfect crystal, and any on an element, but not those behind its hull of competing phases."]}}